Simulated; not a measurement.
{"formula": "BaCaAlF7", "space_group": "P2/c", "property": "refractive index and optical absorption", "method": {"name": "r²SCAN by independent particles, moved to HSE06's gap, without excitons, local fields, phonons or spin–orbit coupling", "program": "dft", "known_error": "In our tests on 54 crystals with direct gaps over 1.2 eV, it missed the refractive index measured below the gap by 3% on average, while Abbe numbers were about a quarter too high, and absorption near the edge was often only half the measured."}, "notes": ["The onsets rest on HSE06's gap, which is too narrow in such halides, and leave out excitons, which lower a real edge and so take back part of that error. In our tests on five, that gap lay from 1.5 eV under the measured edge of absorption to 0.3 above it.", "The remaining notes are on the crystal's structure and ground state.", "The gap of a halide in r²SCAN is typically 25 to 35% too narrow, by our tests."], "values": {"refractive_index_at_long_wavelengths": 1.47, "electronic_permittivity": 2.16, "refractive_index_at_589_nm": 1.48, "refractive_index_at_589_nm_by_polarisation": {"at 28° from a": 1.47, "along b": 1.47, "at 14° from c": 1.48}, "birefringence_at_long_wavelengths": 0.01, "birefringence_at_589_nm": 0.011, "abbe_number": 110, "onset_of_direct_absorption_at_1_per_μm_eV": 9.83, "onset_above_band_gap_eV": 0.33, "onset_of_direct_absorption_at_10_per_μm_eV": 10.75, "direct_absorption_at_589_nm_per_μm": 0, "efficiency_of_an_ideal_solar_cell_0.5_μm_thick_by_direct_absorption_percent": 0.0}, "structure": {"cell": {"a": 5.349, "b": 5.366, "c": 19.323, "beta": 103.73}, "sites": [["Ba", "4g", 0.1822, 0.2389, 0.4325], ["Ca", "2e", 0, 0.6784, 0.25], ["Ca", "2f", 0.5, 0.2051, 0.25], ["Al", "4g", 0.3183, 0.226, 0.6195], ["F", "4g", 0.0041, 0.282, 0.5606], ["F", "4g", 0.1581, 0.0304, 0.6756], ["F", "4g", 0.224, 0.3612, 0.3079], ["F", "4g", 0.2619, 0.4848, 0.674], ["F", "4g", 0.3398, 0.0464, 0.0658], ["F", "4g", 0.3838, 0.8604, 0.3188], ["F", "4g", 0.4639, 0.4076, 0.5641]], "relaxed_in": "r²SCAN", "starting_structure": "a measured one from the Crystallography Open Database"}, "ground_state": {"method": "r²SCAN", "program": "dft", "energy_above_hull_meV_per_atom": 0, "magnetic_order": "none"}, "notes_on_the_results": {"notes": ["Every transition is moved up by 1.32 eV, which makes the least direct gap 9.50 eV, as in HSE06. That is also its band gap.", "The transition across r²SCAN's least direct gap, at Γ, is weak: its Kane energy 2|p|²/m is 0.56 eV, as a mean over polarisations. That is summed over the 2 transitions within about 0.03 eV of the lowest. The first transition at that point whose mean Kane energy is 1 eV or more lies 0.57 eV higher.", "Direct absorption that is under 1 per μm, but can still matter in a thick piece, begins at the least direct gap of 9.50 eV.", "Some polarisation reaches 1 per μm at 9.60 eV, and at 9.98 eV all of them do, a spread of 0.38 eV. The first polarisation lies at 38° from a and the last at 21° from c, 86° apart.", "Up to 17 eV, the mean ε₂, smoothed, has a peak of 3.2 at 12.8 eV."]}, "run_times": {"this_property": ["HSE06 single point (40 atoms, 12 k-points): 26 s on 16 vCPUs (AMD EPYC).", "r²SCAN single point with independent-particle optics, 2 runs (40 atoms, 32 k-points): 21 s (1 k-point for the optics, 134 empty bands) and 9.3 min (181 empty bands) on 16 vCPUs (AMD EPYC).", "Together these used 2.7 vCPU-hours."]}}